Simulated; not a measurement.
{"formula": "Ba4CaHf3O12", "space_group": "Im-3m", "property": "magnetocrystalline anisotropy and orbital moments", "method": {"name": "r²SCAN with spin–orbit coupling, by second variation with a local stand-in for r²SCAN's exchange–correlation kernel in the spins' response", "program": "dft", "known_error": "On 20 ferromagnetic metals in our tests, given their measured structures and orders, it had the measured easy direction for 15 and the anisotropy constant within a factor of two for 10, but another order can reverse its sign."}, "notes": ["These values belong to the calculated collinear order, which may well not be the real one, and another order would have others.", "The finest k-mesh has 125 points, with 168 empty bands and a smearing of 0.1 eV.", "By its cubic symmetry the crystal has no anisotropy of second order.", "An element's sites are numbered as they come in the structure.", "The remaining notes are on the crystal's structure and ground state.", "r²SCAN can give a metal moments that are too large, or that the real one lacks, and can choose the wrong order."], "caution": "The crystal's structure or ground state is in some doubt; see the notes after the results.", "values": {"anisotropy_constant_MJ_per_m3": null}, "structure": {"cell": {"a": 8.474}, "sites": [["Ba", "8c", 0.25, 0.25, 0.25], ["Ca", "2a", 0, 0, 0], ["Hf", "6b", 0, 0.5, 0.5], ["O", "12d", 0.25, 0, 0.5], ["O", "12e", 0.2629, 0, 0]], "relaxed_in": "r²SCAN", "starting_structure": "a calculated one from the Alexandria database"}, "ground_state": {"method": "r²SCAN", "program": "dft", "energy_above_hull_meV_per_atom": 125, "magnetic_order": "ferromagnetic", "kind_of_order_is_decided_in_this_method": false}, "notes_on_the_results": {"notes": ["None of the figures below is given as a value, since it is an oxide or a halide that comes out as a metal, which is often false and then spoils the anisotropy.", "Spin–orbit coupling is added to the collinear state by second variation. In r²SCAN the spin moments within atomic spheres are O1 0.11, O2 0.22 μB. The net spin moment gives μ₀M = 0.08 T.", "Orbital moments within atomic spheres, in second variation, with the spins along a, and positive where parallel to the atom's spin: O1 0.004 μB.", "The remaining notes are on the crystal's structure and ground state.", "The magnetic order is undecided, since the lowest states are too close to rank with confidence.", "The ground state's Fermi level lies about 0.3 eV below a gap of about 4.6 eV, with 2 holes between them for every 20 atoms. The crystal's carriers and moments are those of holes in its anions' p bands. A functional without exact exchange spreads such holes too far, and so can a hybrid on the same symmetric structure. A real crystal would probably trap them, on single anions or in bonds between two, and not be a magnetic metal."]}, "run_times": {"this_property": ["r²SCAN single point with force-theorem magnetic anisotropy (20 atoms, 5×5×5 k-mesh, spin-polarised): 36 s on 16 vCPUs (Intel Xeon)."]}}